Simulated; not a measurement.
{"material": "bilayer La₂TeI₂", "family": "bilayers of layered halides, oxides and other crystals", "design": {"layer": "La2TeI2"}, "joint": "bilayer La₂TeI₂", "method": "Two layers in vacuum, at 0 K, with their atoms and lattice relaxed in r²SCAN+rVV10 (PAW, 500 eV, and 700 eV for the lattice). They are also pressed up to 1.2 Å closer and relaxed again, and the lower minimum is kept. Stiffnesses are those between the layers' centres of mass, with each plane of atoms free to move as a whole, and that for shear is the mean of two directions. The parted layers keep the joint's lattice. Where a crystal has two unlike gaps that alternate, only one is calculated. Band gaps are found on a k-mesh, where any spin–orbit shift is r²SCAN's, and any shift to HSE06 is interpolated from a mesh that may be coarser. Energies and forces have no spin–orbit coupling or dipole correction. No other stacking, magnetic order or charge-density wave is sought.", "check_against_measurements": {"summary": "The gap was compared with those of 43 bulk crystals (Crystallography Open Database), 36 of them with halogens outermost. On the 40 that gave a value it was 0.02 Å too wide on average, and 0.11 Å off in a change between two of them, against 1.0 Å for predicting none. Only three had gaps under 2 Å, which came out about 0.16 Å too narrow, and without them the error is 0.09 Å against 0.46. All but one had at most 8 atoms in a layer's cell, as only half of the list does. The comparison leaves out hydroxides, which are unchecked, and five layers with pnictogens outermost that had been compared earlier, one of which was 1.1 Å wider than its bulk crystal. The stiffnesses were compared with 13 crystals' each, nearly all from a bulk crystal's elastic constants or vibrations, which needn't be a bilayer's. A change in the shear stiffness was off by a factor of 2.3, against 2.7 for predicting none, and one in the normal stiffness by a factor of 2.6, which is no better than predicting none. Without that same pnictogen the factors are 1.5 and 1.9. The work of separation is unchecked.", "properties": {"gap between the layers": {"bar": "met", "least_change_taken_as_resolved": "0.35 Å"}}, "failed": {"normal stiffness": "an error in a change of 0.96 in the logarithm, against a bar of 0.25 and 0.88 for predicting no change"}}, "caution": "Some of these results are doubtful; see the notes after them.", "start": "The layers began as they lie in a library's structure of the crystal, in space group 166, which a learned potential had relaxed. Their gap began at 3.54 Å. Once relaxed, they were pressed 1.2 Å closer and relaxed again, which led to the same energy, within 0.002 J/m².", "spins": "The calculation has no spin polarisation, since parallel spins didn't lower the energy of one layer, as it began, by over 5 meV a cell.", "k_mesh": [14, 14], "values": {"normal_stiffness_GPa_per_nm": 28.5, "breathing_mode_per_cm": 16.0, "breathing_mode_share_of_rigid_motion": 0.99, "shear_stiffness_GPa_per_nm": 9.6, "shear_modes_per_cm": [9.3, 9.3], "gap_between_outermost_nuclei_angstrom": 3.323, "nearest_atoms": "I–I", "nearest_distance_angstrom": 4.22, "work_of_separation_J_per_m2": 0.207, "rigid_pull_angstrom_and_J_per_m2": [[-0.3485, 0.0286], [-0.1685, 0.0057], [0.0115, 0.0], [0.1915, 0.0053], [0.3715, 0.0168], [0.5515, 0.0317], [0.7315, 0.0477], [0.9115, 0.0635], [1.0915, 0.0785]], "one_layer_as_it_lies_in_the_joint": {"method": "r²SCAN+rVV10 without spin–orbit coupling", "band_gap_eV": 0}, "bilayer": {"method": "r²SCAN+rVV10 without spin–orbit coupling", "band_gap_eV": 0}}, "structure_before_relaxing": {"lattice_angstrom": [[4.5669, 0.0, 0.0], [-2.2835, 3.9551, 0.0], [0.0, 0.0, 34.56]], "symbols": ["La", "I", "Te", "La", "I", "La", "I", "Te", "La", "I"], "positions_angstrom": [[0.0, 0.0, 9.971], [2.283, 1.318, 7.947], [0.0, 2.637, 11.728], [2.283, 1.318, 13.486], [0.0, 0.0, 15.509], [2.283, 1.318, 21.074], [0.0, 2.637, 19.051], [0.0, 0.0, 22.832], [0.0, 2.637, 24.589], [2.283, 1.318, 26.613]], "layer": [0, 0, 0, 0, 0, 1, 1, 1, 1, 1]}, "structure": {"lattice_angstrom": [[4.508, 0.0, 0.0], [-2.254, 3.9041, 0.0], [0.0, 0.0, 34.56]], "symbols": ["La", "I", "Te", "La", "I", "La", "I", "Te", "La", "I"], "positions_angstrom": [[0.0, 0.0, 10.01], [2.254, 1.301, 7.974], [0.0, 2.603, 11.795], [2.254, 1.301, 13.581], [0.0, 0.0, 15.613], [2.254, 1.301, 20.968], [0.0, 2.603, 18.936], [0.0, 0.0, 22.753], [0.0, 2.603, 24.538], [2.254, 1.301, 26.574]], "layer": [0, 0, 0, 0, 0, 1, 1, 1, 1, 1]}, "notes_on_the_results": {"warnings": ["The lack of a band gap may be false. Many crystals with a partly filled d shell owe theirs to opposed spins, ordered orbitals or a distortion, and none of those was sought."]}, "run_times": ["r²SCAN+rVV10 single points (5 atoms): 27 s on 4 vCPUs (Intel Xeon).", "r²SCAN+rVV10 single points (5 atoms): 17 s on 16 vCPUs (AMD EPYC).", "r²SCAN+rVV10 relaxation of the lattice in the DFT code, 2 runs (10 atoms): 71 to 129 s each on 16 vCPUs (AMD EPYC).", "r²SCAN+rVV10 relaxation (10 atoms): 18 s on 16 vCPUs (Intel Xeon).", "r²SCAN+rVV10 relaxation, 2 runs (5 atoms): 114 s each on 4 vCPUs (Intel Xeon).", "r²SCAN+rVV10 single points, 6 runs (10 atoms): 193 to 641 s each on 16 vCPUs (AMD EPYC, Intel Xeon).", "r²SCAN+rVV10 band edges, 2 runs (5 to 10 atoms): 7 to 17 s each on 16 vCPUs (AMD EPYC, Intel Xeon)."]}